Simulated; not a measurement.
{"formula": "CaLa3Ir2", "space_group": "Ibam", "property": "relaxed structure and formation energy", "method": {"name": "r²SCAN", "program": "our DFT code", "known_error": "On alloys and other crystals with few anions or none in our tests, it missed measured formation enthalpies by 0.05 eV per atom and volumes by 1.5% on average. Its competing phases and elements may have used any of our builds. Put on one zero, their energies agreed within 0.13 meV per atom in nine of ten, but about one magnetic run in fifty ended in another state."}, "notes": ["A learned potential took the relaxation's first steps, and DFT finished it. No distortion of lower symmetry was looked for, except any that an order of spins or orbitals brings, so the crystal may be unstable against one.", "The values with spin–orbit coupling rest on a further run, with no atom moved. All the others leave it out. In our tests on six compounds, our DFT code and VASP differed by 0.01 eV per atom on average in the coupling's effect on the formation energy.", "The hull is built from a list of measured and predicted phases of these elements, in the same method. Most of those were relaxed by a learned potential and then loosely by DFT, which in a few left the potential's cell as it was.", "In our tests the cohesive energies of 22 transition metals missed by 0.4 eV per atom on average, and a compound carries its elements' errors in proportion.", "The states at the Fermi level are averaged over about 0.1 eV.", "A label such as La1 counts that element's sites, in the structure's order.", "The formation energy is relative to fcc Ca, double hcp La and fcc Ir.", "Our list of phases has no other structure of this formula, so none was compared."], "structure": {"cell": {"a": 7.022, "b": 13.975, "c": 7.34}, "sites": [["Ca", "4c", 0, 0, 0], ["La", "4b", 0.5, 0, 0.25], ["La", "8g", 0, 0.235, 0.25], ["Ir", "8j", 0.2093, 0.3605, 0]], "relaxed_in": "r²SCAN", "before_relaxation": {"source": "a calculated one from the Alexandria database", "space_group": "Ibam", "cell": {"a": 7.035, "b": 14.015, "c": 7.37}, "sites": [["Ca", "4c", 0, 0, 0], ["La", "4b", 0.5, 0, 0.25], ["La", "8g", 0, 0.2335, 0.25], ["Ir", "8j", 0.2067, 0.36, 0]]}}, "values": {"formation_energy_eV_per_atom": -0.626, "energy_above_hull_meV_per_atom": 7, "cohesive_energy_eV_per_atom": 5.31, "band_gap_eV": 0.0, "states_at_fermi_level_per_eV_per_atom": 0.62, "unenhanced_sommerfeld_coefficient_mJ_per_K2_per_mol_of_atoms": 1.46, "density_g_per_cm3": 7.76, "volume_Å3_per_atom": 30.01, "magnetic_order": "none", "formation_energy_with_spin_orbit_eV_per_atom": -0.602, "band_gap_with_spin_orbit_eV": 0.0, "states_at_fermi_level_with_spin_orbit_per_eV_per_atom": 0.65, "dimensions_of_bonding": 3, "is_polar": false, "nearest_neighbours_Å": {"Ca–Ir": 2.82, "La–Ir": 2.93}, "neighbours": {"Ca": "2 Ir at 2.82 Å (180° apart), 2 Ca at 3.67 Å and 8 La (4 at 3.76 and 4 at 3.96 Å) [distorted cuboctahedron]", "La1": "4 Ir at 3.05 Å, 4 La (2 at 3.67 and 2 at 3.70 Å) and 4 Ca at 3.96 Å", "La2": "4 Ir (2 at 2.93 and 2 at 3.05 Å), 5 La (2 at 3.54, 2 at 3.67 and 1 at 3.70 Å) and 2 Ca at 3.76 Å", "Ir": "1 Ca at 2.82 Å and 6 La (2 at 2.93 and 4 at 3.05 Å)"}, "lowest_mixture_of_other_formulas": [{"formula": "La5Ir3", "space_group": "P4/ncc", "share_of_atoms": 0.667, "formation_energy_eV_per_atom": -0.729, "structure_is_from": "the Materials Project"}, {"formula": "Ca2LaIr", "space_group": "Cmcm", "share_of_atoms": 0.333, "formation_energy_eV_per_atom": -0.44, "structure_is_from": "OQMD"}], "energy_above_that_mixture_meV_per_atom": 7}, "repeats": [{"of": "relaxation and ground state", "report": ["VASP relaxed CaLa₃Ir₂ again in r²SCAN, from our DFT code's structure but with its own starting spins, with VASP's own PAW files and energies of the elements. Our DFT code's values are in brackets.", "It has space group Ibam, with a = 7.019 Å (7.022 Å), b = 13.984 Å (13.975 Å), c = 7.330 Å (7.340 Å), and no atom shifted by more than 0.003 Å within the cell.", "Formation energy: −0.630 eV per atom (−0.626).", "Volume: 29.98 Å³ per atom (30.01).", "Gap: 0.00 eV (0.00)."], "run_times": {"this_calculation": ["The learned potential PET-OMat, finite-difference Hessian to precondition DFT's relaxation (12 atoms): 13 s on 4 vCPUs (AMD EPYC)."]}}], "notes_on_the_results": {"notes": ["The relaxed crystal is itself among the listed phases, one from Alexandria.", "No lower state came from starting with parallel or opposed spins."]}, "run_times": {"relaxation_and_ground_state": ["The learned potential PET-MAD, first guess at the structure, which DFT may not use (12 atoms): 8 s on 4 vCPUs (AMD EPYC).", "Our DFT code, r²SCAN single point, 8 runs (12 atoms): from 18 s (96 k-points, light settings) to 47 s (96 k-points, spin-polarised, light settings) on 4 vCPUs (AMD EPYC), summing to 4.2 min.", "Our DFT code, r²SCAN single point, 3 runs: from 13 s (12 atoms, 245 k-points) to 24 s (24 atoms, 48 k-points, spin-polarised, light settings) on 16 vCPUs (AMD EPYC), summing to 59 s.", "Our DFT code, r²SCAN relaxation (12 atoms, 135 k-points, 5 steps): 18 s on 16 vCPUs (AMD EPYC).", "Our DFT code, r²SCAN single point with band energies (12 atoms, 128 k-points, bands at 115 k-points): 23 s on 16 vCPUs (AMD EPYC).", "Our DFT code, r²SCAN single point with density of states (12 atoms, 4×4×4 k-mesh, 8×8×8 k-mesh for the density of states): 17 s on 16 vCPUs (AMD EPYC).", "Our DFT code, r²SCAN+SOC single point with density of states (12 atoms, 4×4×4 k-mesh, 8×8×8 k-mesh for the density of states): 47 s on 16 vCPUs (AMD EPYC).", "Together these used 61 vCPU-minutes."]}}